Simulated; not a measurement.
{"formula": "CrPd6Ga", "space_group": "P4/mmm", "property": "magnetic ground state among collinear orders", "method": {"name": "r²SCAN", "program": "dft", "known_error": "On metals of V to Ni other than oxides and halides in our tests, it told rightly whether a magnet has a net moment or is an antiferromagnet in 82 of 96, made strong magnets' net moments 14% too large on average, and gave moments to 13 of 22 that have no magnetic order. Its competing phases and elements may have used any of our builds. Put on one zero, their energies agreed within 0.13 meV per atom in nine of ten, but about one magnetic run in fifty ended in another state."}, "notes": ["The moments are spins alone, and a site's is that within a sphere whose radius is about 0.4 of its atom's shortest bond.", "r²SCAN puts the magnetic metals Cr, Fe and Co too low in energy beside many of their compounds, so one that has been made can seem unstable, most of all where that element is among its competing phases.", "Plain r²SCAN's moments in the antiferromagnetic metals that we tested were about right where the measured ones are large, but 1 to 2 μB too high where those are about 2 μB or less. Plain r²SCAN also gives moments, small or large, to many metals that have no magnetic order."], "caution": "Some of these results are doubtful; see the notes after them.", "values": {"magnetic_order": "antiferromagnetic", "kind_of_order_is_decided_in_this_method": true, "net_moment_μB_per_formula_unit": 0.0, "site_moments_μB": {"Cr": [3.31, -3.31]}, "list_of_orders": [{"order": "the ground state's order (spins opposed in all of the Cr–Cr pairs at 3.89 Å and none at 7.74 Å)", "energy_meV_per_magnetic_atom": -90}, {"order": "spins opposed in all of the Cr–Cr pairs at 3.89 Å and all at 7.74 Å", "energy_meV_per_magnetic_atom": -85}, {"order": "spins opposed in half of the Cr–Cr pairs at 3.89 Å and none at 7.74 Å", "energy_meV_per_magnetic_atom": -21}, {"order": "spins opposed in half of the Cr–Cr pairs at 3.89 Å and all at 7.74 Å", "energy_meV_per_magnetic_atom": -19.6}, {"order": "parallel spins", "energy_meV_per_magnetic_atom": 0}]}, "structure": {"cell": {"a": 3.894, "c": 7.736}, "sites": [["Cr", "1a", 0, 0, 0], ["Pd", "1c", 0.5, 0.5, 0], ["Pd", "1d", 0.5, 0.5, 0.5], ["Pd", "4i", 0, 0.5, 0.2513], ["Ga", "1b", 0, 0, 0.5]], "relaxed_in": "r²SCAN", "starting_structure": "a calculated one from the Alexandria database"}, "ground_state": {"method": "r²SCAN", "program": "dft", "energy_above_hull_meV_per_atom": 29}, "notes_on_the_results": {"notes": ["By their coarse meshes of k-points, the list's energies can be several meV off.", "Spins are opposed in all of the Cr–Cr pairs at 3.89 Å and in none at 5.51 Å. The spins form alternating (110) layers, 2.8 Å apart.", "This is the lowest state found from six collinear starts. The list's distances and energies, per Cr, are from rougher runs with fewer k-points, on the structure relaxed from parallel spins. With the full k-points, and relaxed only where that promised a gain, this state lies 94 meV per Cr below parallel spins. Relaxing this order promised next to no gain, so its structure is the one to which the parallel start relaxed. The list leaves out further states, from −10.6 up."]}}